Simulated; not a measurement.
{"formula": "C14H8CuN4S2", "space_group": "C2/c", "property": "relaxed structure and formation energy", "method": {"name": "r²SCAN+rVV10", "program": "dft", "known_error": "On molecular and organic crystals with hydrogen in our tests, none with a Hubbard U, it put 14 formation energies 0.1 eV per atom below their measured enthalpies, and made volumes 5% too small, on average. Its competing phases and elements may have used any of our builds. Put on one zero, their energies agreed within 0.13 meV per atom in nine of ten, but about one magnetic run in fifty ended in another state."}, "notes": ["The hull is built from a list of measured and predicted phases of these elements, in the same method. Most of those were relaxed by a learned potential and then loosely by DFT, which in a few left the potential's cell as it was.", "In our tests the cohesive energies of 22 transition metals missed by 0.4 eV per atom on average, and a compound carries its elements' errors in proportion.", "The formation energy leaves out zero-point energy, which matters with so much hydrogen.", "The cohesive energy is relative to free atoms, and not to free molecules.", "An organic compound can lie far above the hull and still keep, since its bonds change only over high barriers.", "The groups are judged by their atoms' distances, and leave out bonds to metals.", "A label such as C1 counts that element's sites, in the structure's order.", "The formation energy is relative to fcc Cu, graphite, N₂ molecules, H₂ molecules and orthorhombic S₈.", "Our list of phases has no other structure of this formula, so none was compared.", "Without a U, the gap in r²SCAN+rVV10 of a compound with moments on an open d shell can be several times too narrow.", "r²SCAN+rVV10 can choose the wrong magnetic order, or give one to a crystal that really has none."], "caution": "Some of these results are doubtful; see the notes after them.", "values": {"formation_energy_eV_per_atom": 0.059, "energy_above_hull_meV_per_atom": 228, "cohesive_energy_eV_per_atom": 5.32, "band_gap_eV": 1.21, "gap_is_direct": false, "least_direct_gap_eV": 1.23, "density_g_per_cm3": 1.81, "volume_Å3_per_atom": 11.39, "magnetic_order": "ferromagnetic", "kind_of_order_is_decided_in_this_method": false, "net_moment_μB_per_formula_unit": 1.0, "covalent_groups_of_non_metals_per_formula_unit": {"C12H8N2": 1, "CNS": 2}, "dimensions_of_bonding": 0, "is_polar": false, "nearest_neighbours_Å": {"C–H": 1.08, "C–N": 1.18, "C–C": 1.36, "C–S": 1.62, "Cu–N": 1.93}, "neighbours": {"Cu": "4 N (2 at 1.93 and 2 at 2.02 Å) [CuN₄ square, angles 82 to 94°]", "C1, C6 and C7": "1 H at 1.08 to 1.09 Å and 2 C at 1.36 to 1.43 Å (C–C–C 119 to 121°)", "C2": "1 N at 1.35 Å and 2 C at 1.41 and 1.42 Å", "C3": "3 C (2 at 1.41 and 1 at 1.43 Å)", "C4": "1 N at 1.18 Å and 1 S at 1.62 Å (N–C–S 178°)", "C5": "1 H at 1.08 Å, 1 N at 1.33 Å and 1 C at 1.40 Å (N–C–C 122°)", "N1": "1 C at 1.18 Å and 1 Cu at 1.93 Å (C–N–Cu 161°)", "N2": "2 C at 1.33 and 1.35 Å (119° apart) and 1 Cu at 2.02 Å", "H1, H2, H3 and H4": "1 C at 1.08 to 1.09 Å", "S": "1 C at 1.62 Å"}, "lowest_mixture_of_other_formulas": [{"formula": "C", "share_of_atoms": 0.437}, {"formula": "C3H6N6", "space_group": "P2_1/c", "share_of_atoms": 0.23, "formation_energy_eV_per_atom": -0.23}, {"formula": "(NH4)2S", "space_group": "Fm-3m", "share_of_atoms": 0.221, "formation_energy_eV_per_atom": -0.377, "structure_is_from": "OQMD"}, {"formula": "CuS", "space_group": "R-3m", "share_of_atoms": 0.069, "formation_energy_eV_per_atom": -0.291, "structure_is_from": "our own calculations"}, {"formula": "(NH4)2S5", "space_group": "P2_1/c", "share_of_atoms": 0.043, "formation_energy_eV_per_atom": -0.3, "structure_is_from": "the Materials Project"}], "energy_above_that_mixture_meV_per_atom": 228}, "structure": {"cell": {"a": 13.814, "b": 10.087, "c": 10.305, "beta": 113.07}, "sites": [["Cu", "4e", 0, 0.1167, 0.25], ["C", "8f", 0.0363, 0.3698, 0.7206], ["C", "8f", 0.0375, 0.388, 0.2186], ["C", "8f", 0.0752, 0.4911, 0.6881], ["C", "8f", 0.1118, 0.0639, 0.6129], ["C", "8f", 0.1393, 0.2648, 0.1318], ["C", "8f", 0.1489, 0.5021, 0.1253], ["C", "8f", 0.1805, 0.38, 0.0974], ["N", "8f", 0.0705, 0.0141, 0.6808], ["N", "8f", 0.0693, 0.2685, 0.1904], ["H", "8f", 0.0653, 0.2771, 0.6966], ["H", "8f", 0.1629, 0.1672, 0.1113], ["H", "8f", 0.1796, 0.4071, 0.5995], ["H", "8f", 0.2382, 0.3726, 0.0506], ["S", "8f", 0.1714, 0.135, 0.524]], "relaxed_in": "r²SCAN+rVV10", "before_relaxation": {"source": "a measured one from the Crystallography Open Database", "space_group": "C2/c", "cell": {"a": 14.035, "b": 10.308, "c": 10.267, "beta": 111.03}, "sites": [["Cu", "4e", 0, 0.1221, 0.25], ["C", "8f", 0.0358, 0.3748, 0.7202], ["C", "8f", 0.038, 0.3892, 0.2187], ["C", "8f", 0.075, 0.4936, 0.6877], ["C", "8f", 0.1097, 0.0622, 0.6128], ["C", "8f", 0.1403, 0.2684, 0.1322], ["C", "8f", 0.1491, 0.4994, 0.1252], ["C", "8f", 0.1808, 0.3814, 0.0979], ["N", "8f", 0.0698, 0.0068, 0.6777], ["N", "8f", 0.0696, 0.2718, 0.1911], ["H", "8f", 0.0599, 0.2962, 0.6999], ["H", "8f", 0.1632, 0.1884, 0.1136], ["H", "8f", 0.1761, 0.4251, 0.6027], ["H", "8f", 0.2296, 0.3759, 0.0562], ["S", "8f", 0.167, 0.1398, 0.5241]]}}, "measured": ["Measured at 294 K: a = 14.035 Å, b = 10.308 Å, c = 10.267 Å and β = 111.03° (Zhang et al., Acta Crystallographica E, 2011; COD 2229765). The relaxed volume is 4.7% smaller. In the measured cell, the relaxed fractional coordinates put every atom but H within 0.09 Å of its measured place, and every H within 0.22 Å. A measured place of H is often rough, above all where it was found with X-rays, which hardly see H and put it too near the atom that it is bonded to."], "notes_on_the_results": {"notes": ["DFT reaches this structure both by itself and after a learned potential has taken the relaxation's first steps. No distortion of lower symmetry was looked for, except any that an order of spins or orbitals brings, so the crystal may be unstable against one.", "The lowest orders that were compared lie within 1 meV per magnetic atom of each other, so in this method the crystal would order only below about 10 K, if at all, unless other pairs of spins couple more strongly.", "The strongest bonds, judged by their lengths, form separate CuC₁₄N₄H₈S₂ groups, and the shortest contact between those is C–H at 2.49 Å. Between atoms other than H it is Cu–S at 2.89 Å.", "The CuS in the mixture lies 8 meV per atom below a measured form, which is in space group P6_3/mmc (COD 9009723).", "The magnetic order is undecided, since the lowest states are too close to rank with confidence.", "The gap depends on the order: in r²SCAN+rVV10 and on the same k-points, another state, with opposed spins and no net moment, has a gap that is 0.06 eV wider.", "The band gap is indirect, from Γ to the zone-boundary point k = (1, 0, 0). Both edges of the gap belong to the minority spin. The least direct gap within one spin lies at Γ. Here k is in the reciprocal axes of the conventional cell."]}, "run_times": {"relaxation_and_ground_state": ["The learned potential PET-MAD, first guess at the structure, which DFT may not use (58 atoms): 34 s on 4 vCPUs (AMD EPYC).", "r²SCAN+rVV10 single point, 14 runs: from 5 s (58 atoms, 12 k-points, light settings) to 24 s (58 atoms, 18 k-points, spin-polarised) on 16 vCPUs, summing to 3.6 min.", "r²SCAN+rVV10 relaxation, 5 runs (spin-polarised): from 21 s (58 atoms, 18 k-points, 2 steps) to 67 s (116 atoms, 30 k-points, 2 steps) on 16 vCPUs (Intel Xeon), summing to 3.6 min.", "r²SCAN+rVV10 single point with band energies, 2 runs (58 atoms, 60 k-points, spin-polarised): 59 s (bands at 53 k-points) and 61 s (bands at 30 k-points) on 16 vCPUs (Intel Xeon).", "Together these used 2.5 vCPU-hours."]}}